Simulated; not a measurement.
{"formula": "K2SrNpSe4", "space_group": "P2/m", "property": "Mössbauer parameters", "of": {"nucleus": "237Np"}, "method": {"name": "r²SCAN+rVV10", "program": "dft", "known_error": "In our tests its isomer shifts missed 6 measured ones by 6 mm/s on average, of a range of 92."}, "notes": ["The parameters are for atoms at rest. They are calculated with harder PAW data than usual. Velocities are for the γ ray of 59.54 keV. The coupling is eQVzz, for the ground level's tabulated quadrupole moment Q of +3886 mb (Stone, IAEA, INDC(NDS)-0833, 2021).", "The isomer shift is against NpAl₂, from the density at the nucleus by a straight line that is fitted to the measured shifts of 6 sites. So few sites, of which only one is in a metal, make the known error itself unsure. The one of Np(VI) was missed by 16 mm/s when it was left out of the fit. We haven't compared this nucleus's calculated couplings with measured ones.", "Spin–orbit coupling is left out, which can move the gradients at and beside Np. In our tests it moved some heavy elements' by next to nothing, and Bi's in Bi₂Se₃ by over half.", "The gradients are those of the magnetic state, whose order, uneven filling of the orbitals or slight distortion can give a site a gradient or an asymmetry that the structure's symmetry forbids.", "The remaining notes are on the crystal's structure and ground state.", "A partly filled 5f shell has several states in r²SCAN, and a calculation can end in one that is up to 0.1 eV per atom above the lowest, with another gap and another ranking of the magnetic orders.", "The ground state's moments on neptunium are the spins alone, without the orbital moments that spin–orbit coupling brings. The real moments on neptunium, and their order, may be quite different, or they may vanish.", "r²SCAN puts the filled 5f levels of neptunium too high and the empty ones too low, so the real gap may be much wider than r²SCAN's.", "With spin–orbit coupling a gap in r²SCAN+rVV10 is usually too narrow, so it needn't be nearer the real one than the gap without.", "r²SCAN+rVV10 can choose the wrong magnetic order, or give one to a crystal that really has none."], "structure": {"cell": {"a": 7.542, "b": 4.331, "c": 7.915, "beta": 108.1}, "sites": [["K", "1a", 0, 0, 0], ["K", "1e", 0.5, 0.5, 0], ["Sr", "1f", 0, 0.5, 0.5], ["Np", "1g", 0.5, 0, 0.5], ["Se", "2m", 0.2643, 0, 0.7128], ["Se", "2n", 0.282, 0.5, 0.2909]], "relaxed_in": "r²SCAN+rVV10", "starting_structure": "a calculated one from the Alexandria database"}, "values": {"sites": {"Np": {"isomer_shift_mm_per_s": 1, "quadrupole_coupling_mm_per_s": null}}}, "ground_state": {"method": "r²SCAN+rVV10", "program": "dft", "energy_above_hull_meV_per_atom": 9, "magnetic_order": "antiferromagnetic"}, "notes_on_the_results": {"notes": ["At Np the calculation gives a quadrupole coupling eQVzz of +21.74 mm/s, from Vzz = +11.1 at 85° to its shortest bond (to Se) and η = 0.62, with Vzz in 10²¹ V/m².", "No quadrupole coupling is given as a value, since the f shell may be partly filled, and this calculation can't be relied on for which of its orbitals are filled.", "No hyperfine field is given, since at Np it usually comes mostly from the 5f electrons' orbital moment, which needs spin–orbit coupling."]}, "run_times": {"this_property": ["r²SCAN+rVV10 single point with electric field gradients (16 atoms, 72 k-points, spin-polarised, 800 eV cutoff): 15 min on 32 vCPUs (Intel Xeon)."]}}